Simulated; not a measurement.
{"formula": "CdAt2", "space_group": "P-3m1", "property": "refractive index and optical absorption", "method": {"name": "r²SCAN with spin–orbit coupling, by independent particles, with the shift that would give HSE06's gap without the coupling, and without excitons, local fields or phonons", "program": "dft", "known_error": "In our tests it missed 15 measured gaps of compounds of Tl, Pb or Bi by 0.4 eV on average, mostly too low, and eight refractive indices were 4% too high."}, "notes": ["Each transition is smeared by 0.1 eV, which limits how well an onset is placed.", "Local fields would lower the index and the absorption most for light polarised perpendicular to its layers. In our tests on four layered semiconductors, that index less the one within the layers was 0.2 to 0.6 too high, so a large birefringence may be half the real one, and a small one many times too small or of the wrong sign.", "The remaining notes are on the crystal's structure and ground state.", "Nearly all the compounds of At from which the hull is built are copies of like elements' compounds, so a missing competing phase is likelier than usual.", "Spin–orbit coupling, left out unless a result names it, is strong in At. In our r²SCAN tests it raised four astatides' formation energies by 0.2 eV per At atom, lowered KAtF₄'s by as much, and narrowed the astatides' gaps by up to 0.9 eV.", "The gap in r²SCAN+rVV10 is typically 20 to 30% too narrow, by our tests.", "With spin–orbit coupling a gap in r²SCAN+rVV10 is usually too narrow, so it needn't be nearer the real one than the gap without."], "caution": "Some of these results are doubtful; see the notes after them.", "structure": {"cell": {"a": 4.35, "c": 7.065}, "sites": [["Cd", "1a", 0, 0, 0], ["At", "2d", "1/3", "2/3", 0.2534]], "relaxed_in": "r²SCAN+rVV10", "starting_structure": "a guess, made by putting other elements into another crystal's structure, with its cell estimated from like compounds, by learned potentials and a fit to DFT's volumes"}, "values": {"refractive_index_at_long_wavelengths": 2.63, "electronic_permittivity": 6.9, "refractive_index_at_589_nm": 3.03, "refractive_index_at_589_nm_by_polarisation": {"across c": 3.02, "along c": 3.03}, "birefringence_at_long_wavelengths": 0.046, "birefringence_at_589_nm": 0.011, "abbe_number": null, "onset_of_direct_absorption_at_1_per_μm_eV": 1.59, "onset_above_band_gap_eV": 0.25, "onset_of_direct_absorption_at_10_per_μm_eV": 2.35, "direct_absorption_at_589_nm_per_μm": 4.7, "efficiency_of_an_ideal_solar_cell_0.5_μm_thick_by_direct_absorption_percent": 24.6}, "ground_state": {"method": "r²SCAN+rVV10", "program": "dft", "energy_above_hull_meV_per_atom": 0, "magnetic_order": "none"}, "notes_on_the_results": {"notes": ["Every transition is moved up by 0.28 eV, which without the coupling would make the least direct gap 2.34 eV, as in HSE06. The coupling narrows r²SCAN's least direct gap by 0.81 eV, to 1.25 eV, which the shift makes 1.53 eV. It narrows r²SCAN's band gap by 0.80 eV, and the same change turns the 2.14 eV in HSE06 into 1.34 eV.", "The polarisations' onsets lie close together: their spread, from where one reaches 1 per μm to where all do, is 0.05 eV.", "Up to 9 eV, the mean ε₂, smoothed by 0.1 eV, has peaks of 7.4 at 3.3 eV, 6.7 at 4.1 eV and 7.7 at 4.9 eV.", "Light of 589 nm lies above the direct gap, so the index there is the real part of a complex one, which we haven't tested and which can change fast with the wavelength. The mean index rises by 0.1898 from 656 to 486 nm, for an Abbe number of 10.7, which doesn't count, since the crystal absorbs at or near those wavelengths.", "Sunlight (AM1.5G) offers 35.1 mA/cm² above the band gap of 1.34 eV, of which a film 500 nm thick on a mirror, with no reflection at its front, absorbs 25.8 by direct transitions. With only the radiative loss of a perfect absorber with that gap, a film's efficiency would be 24.6%.", "Without the coupling, by the same functional and shift, absorption would reach 1 per μm at 2.38 eV, which is 0.24 eV above its band gap of 2.14 eV; the index at 589 nm would be 2.74; a film's efficiency would be 13.0%.", "HSE06's own gap with the coupling is 1.22 eV, where this spectrum takes 1.34."]}, "run_times": {"this_property": ["r²SCAN single point, 2 runs (3 atoms): 4 s (108 k-points) and 9 s (450 k-points) on 4 vCPUs (Intel Xeon).", "r²SCAN single point with band energies, 3 runs (3 atoms, 108 k-points): from 5 s (bands at 25 k-points) to 7 s (bands at 68 k-points) on 4 vCPUs (Intel Xeon), summing to 17 s.", "HSE06 single point with band energies (3 atoms, 108 k-points, bands at 4 k-points): 24 s on 16 vCPUs (Intel Xeon).", "r²SCAN+SOC single point with band energies (3 atoms, 108 k-points, with a search for the band edges over many further k-points): 1.7 min on 16 vCPUs (Intel Xeon).", "r²SCAN+SOC single point with independent-particle optics (3 atoms, 196 k-points, 24,500-point k-mesh for the optics, 42 empty bands): 21 min on 32 vCPUs (Intel Xeon).", "r²SCAN single point with independent-particle optics (3 atoms, 196 k-points, 24,500-point k-mesh for the optics, 21 empty bands): 4.1 min on 16 vCPUs (Intel Xeon).", "r²SCAN single point with independent-particle optics (3 atoms, 196 k-points, 21 empty bands, k·p interpolation between the k-points): 5.2 min on 4 vCPUs (Intel Xeon).", "Together these used 13 vCPU-hours."]}}